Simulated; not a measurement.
{"material": "amorphous SiO₂/largely crystalline HfO₂ with an oxide layer of 50% Gd and 50% Nb", "family": "dipole layers between amorphous silica and largely crystalline hafnia", "design": {"dopant": "Nb", "codopant": "Gd", "share": 50}, "added_cations_1e14_per_cm2": {"Gd": 3.63, "Nb": 3.63}, "method": "Learned potentials made this structure. NEP89 quenched the two films, and PET-MAD relaxed them, and then, with every mass set to 25 u, melted the middle of the stack at 5000 K, held it at 3200 K for 4.5 ps, cooled it to 1400 K in 9 ps and then to 100 K, and relaxed it. r²SCAN in VASP at 420 eV (PAW, Γ point, dipole correction) then relaxed it for up to 12 steps, towards 0.12 eV/Å. Atoms tagged 0 stayed where the potentials put them, and those tagged 2 moved as one body. A threshold shift is the vacuum step of a blank, which is the same stack with a layer of HfO₂, less this stack's. The learned potential is poor for open 4f shells, so it melted Y in place of Gd, and only the DFT relaxation tells the two apart. There Gd is trivalent, with its 4f electrons held in the core, so their levels are left out of the gap. Our DFT code has no PAW file of Eu, Gd or Yb with 4f in the core, so VASP calculated these cells. The undoped ones are our DFT code's.", "check_against_measurements": "This method missed its check: for six elements, differences between mean shifts were 0.32 V off, where 0.25 was allowed and predicting no change gives 0.44. That supports a large change's direction, and not its size. The other quantities are unchecked. Measured with Gd alone, in other stacks: about −0.35 V from a cap of unknown dose, though +0.11 V without the gate's silicon overlayer (Caraveo-Frescas et al., Applied Physics Letters, 2012). No measured shift was compared for Nb.", "limits": "There is no silicon channel, gate metal or fixed charge, and the layer was put at the interface by hand. The potentials have no explicit long-range electrostatics. PET-MAD's energies favour large dipoles more than r²SCAN's do, so it probably exaggerates differences between layers. The slab's free faces can set its gap. The melt's height is fixed by an assumed volume for each oxide, which the added thickness mostly repeats.", "note": "This is one small glass. Its step scatters from glass to glass by 0.6 to 1.2 V, depending on the layer, so only the mean of many is a prediction. A state's shares are of its weight inside VASP's PAW spheres, and another division would give other shares.", "zero_of_the_shifts": "The blank only adds HfO₂ to HfO₂, which should shift nothing, yet its vacuum step lies 0.26 ± 0.05 V from that of the stack with no layer, for an unknown cause. So the zero of these shifts is unsure by about that much, and those from the blank were mostly more negative than the measured ones. This layer's mean shift is negative from the blank and positive from the stack with no layer, so the calculation doesn't show which way it moves a threshold.", "threshold_shift_of_all_cells_V": {"mean": -0.213, "standard_error": 0.074, "cells": 127, "mean_from_the_stack_with_no_layer": 0.05}, "r2SCAN": {"vacuum_step_hafnia_less_silica_eV": -1.907, "slab_gap_eV": 2.765, "highest_filled_state_shares": {"O": 0.93, "Si": 0.01, "Hf": 0.05, "Nb": 0.01, "Gd": 0.01}, "lowest_empty_state_shares": {"O": 0.16, "Si": 0.0, "Hf": 0.03, "Nb": 0.78, "Gd": 0.01}, "threshold_shift_V": 0.908, "largest_force_left_eV_per_angstrom": 0.111, "dopants": {"Gd": {"effective_coordination_number": 5.22, "oxygen_bond_angstrom": 2.281, "share_of_its_oxygens_on_Si": 0.26, "share_of_its_oxygens_on_Hf": 0.58}, "Nb": {"effective_coordination_number": 4.52, "oxygen_bond_angstrom": 1.94, "share_of_its_oxygens_on_Si": 0.11, "share_of_its_oxygens_on_Hf": 0.61}}, "Si_O_Si_bridges": 45, "oxygens_on_one_Si": 6, "O_O_bonds": 0}, "structure_from_the_learned_potentials": {"cell_angstrom": [10.5, 10.5, 30.0], "elements": "O O Si Si Si Si O Si O O O Si O O O O O O O O Si Si Si Si O O O O O O O Si O O O O O O Si O Si O O O Si Si Si Si O O Si Si Si O O O Si O O O O O O Si Si Si O O O O O O Hf O O O Hf O Hf O O Hf Hf O Hf O O O O Hf O Hf Hf O O O O O O O O O O O O O O O O Hf O O Hf Hf O Hf O O O O Hf Hf Hf O Hf Hf Hf Hf O O O O O O Hf O O O O Hf Hf O O Hf O O Nb Nb O Nb O O Nb O O O O O O Gd O Gd O O Gd Gd O O", "tags": "010000111110011101010010010000100010011011011011111011111011000100110000112111222221222122211122112221212111111212222112121212211211222112112121111111111111111111111111", "positions_angstrom": [[1.488, 1.186, 7.153], [3.92, 1.03, 10.659], [5.208, 3.607, 6.497], [2.001, 6.512, 8.718], [0.108, 1.765, 7.848], [2.524, 10.424, 6.927], [0.19, 3.955, 11.29], [8.151, 1.147, 12.062], [7.913, 4.263, 15.23], [1.947, 9.952, 10.948], [7.17, 2.412, 12.338], [10.142, 4.735, 8.147], [2.964, 9.984, 8.446], [9.416, 8.963, 10.812], [3.816, 8.495, 12.039], [7.974, 0.02, 13.142], [0.076, 7.246, 5.354], [6.828, 8.804, 11.072], [6.92, 10.474, 6.366], [3.181, 5.672, 12.432], [5.449, 0.636, 6.7], [6.545, 5.991, 6.639], [4.553, 5.48, 11.676], [3.738, 6.014, 6.362], [5.057, 3.62, 8.114], [6.683, 3.91, 10.164], [7.717, 6.801, 5.883], [5.443, 2.107, 6.02], [2.614, 6.814, 5.53], [1.752, 9.341, 5.995], [2.314, 7.329, 10.072], [5.653, 4.68, 9.177], [9.348, 0.839, 7.338], [1.266, 7.563, 7.722], [4.706, 9.163, 9.837], [9.539, 5.99, 7.327], [3.376, 6.123, 7.947], [1.138, 7.974, 12.278], [9.487, 4.956, 10.922], [9.103, 8.836, 6.468], [2.369, 8.422, 11.256], [0.202, 1.85, 9.471], [10.342, 3.314, 7.367], [9.69, 1.678, 11.963], [6.902, 3.878, 11.772], [9.23, 7.217, 6.283], [2.654, 0.725, 11.686], [5.261, 8.354, 11.102], [4.371, 4.988, 10.128], [9.117, 4.565, 9.394], [0.291, 2.361, 11.028], [4.172, 0.146, 9.325], [1.786, 0.607, 14.557], [8.264, 4.797, 11.998], [9.999, 6.466, 11.025], [9.262, 7.722, 13.267], [9.975, 7.856, 11.859], [7.96, 9.428, 8.563], [1.756, 2.032, 11.582], [7.855, 0.626, 10.534], [6.523, 4.466, 6.071], [3.907, 4.44, 5.934], [3.986, 0.092, 6.18], [7.991, 9.554, 10.205], [1.427, 7.761, 6.105], [8.323, 10.082, 7.136], [5.481, 6.795, 11.368], [2.836, 0.418, 13.284], [5.176, 6.732, 6.172], [1.083, 5.178, 8.758], [6.45, 5.825, 8.289], [5.37, 0.556, 8.319], [7.17, 7.009, 17.26], [2.354, 3.066, 20.765], [7.548, 4.316, 22.824], [0.556, 3.501, 19.149], [3.998, 1.821, 20.514], [3.955, 5.955, 18.992], [7.549, 8.097, 24.203], [0.553, 6.85, 22.622], [4.048, 4.321, 22.834], [5.799, 5.432, 23.107], [4.046, 8.099, 24.209], [9.681, 9.059, 17.096], [5.799, 0.188, 23.116], [0.548, 4.32, 22.833], [9.298, 1.551, 24.596], [7.675, 0.545, 18.953], [2.297, 1.555, 24.603], [4.048, 2.851, 24.227], [5.798, 1.553, 24.593], [0.608, 1.899, 20.548], [7.551, 7.215, 20.57], [7.629, 3.43, 18.425], [2.298, 9.248, 24.64], [2.298, 4.0, 24.646], [7.693, 7.63, 15.506], [0.782, 4.874, 14.632], [9.295, 3.996, 24.645], [0.551, 9.574, 22.823], [4.041, 1.602, 22.64], [5.713, 8.223, 20.466], [2.297, 6.805, 24.587], [2.267, 5.711, 20.956], [7.547, 1.598, 22.638], [9.276, 8.317, 20.692], [9.402, 0.49, 20.926], [5.757, 5.67, 20.953], [7.657, 8.418, 18.728], [7.578, 1.824, 20.505], [2.279, 0.637, 20.986], [4.036, 6.85, 22.623], [5.773, 4.537, 19.197], [0.55, 8.098, 24.208], [5.8, 9.244, 24.635], [2.298, 0.194, 23.121], [7.548, 9.57, 22.817], [0.491, 0.682, 18.793], [3.821, 6.612, 15.224], [4.047, 9.575, 22.824], [0.701, 7.299, 20.555], [0.548, 2.851, 24.228], [2.336, 4.479, 19.259], [9.3, 6.801, 24.575], [9.351, 9.735, 19.162], [9.298, 5.431, 23.107], [2.298, 5.438, 23.112], [4.004, 7.142, 20.643], [7.526, 5.858, 19.1], [5.801, 3.997, 24.646], [9.172, 3.056, 20.609], [9.312, 5.747, 20.945], [5.796, 6.804, 24.574], [0.55, 1.603, 22.641], [7.548, 2.849, 24.224], [5.725, 0.491, 20.908], [3.848, 0.463, 18.769], [9.297, 9.241, 24.633], [8.1, 1.043, 15.928], [9.36, 4.623, 19.264], [9.3, 0.188, 23.116], [2.452, 8.271, 20.677], [7.547, 6.844, 22.62], [8.199, 2.849, 16.486], [5.592, 4.5, 12.479], [0.574, 6.036, 18.927], [1.292, 3.664, 15.961], [0.266, 7.49, 17.285], [0.363, 10.471, 14.363], [3.973, 6.746, 17.017], [2.346, 7.594, 17.367], [2.367, 10.452, 16.023], [2.182, 0.521, 17.814], [2.364, 4.805, 17.046], [1.828, 2.232, 14.849], [4.082, 3.379, 19.002], [5.948, 2.986, 20.542], [5.265, 8.118, 17.411], [0.477, 7.35, 15.44], [8.881, 9.72, 14.866], [0.576, 8.594, 18.976], [5.838, 9.809, 18.97], [5.72, 5.541, 17.241], [9.233, 6.209, 17.177], [2.084, 6.586, 13.956], [9.046, 6.038, 14.736], [2.198, 2.224, 17.437], [10.144, 3.292, 16.706]]}, "structure_after_r2SCAN": {"cell_angstrom": [10.5, 10.5, 30.0], "elements": "O O Si Si Si Si O Si O O O Si O O O O O O O O Si Si Si Si O O O O O O O Si O O O O O O Si O Si O O O Si Si Si Si O O Si Si Si O O O Si O O O O O O Si Si Si O O O O O O Hf O O O Hf O Hf O O Hf Hf O Hf O O O O Hf O Hf Hf O O O O O O O O O O O O O O O O Hf O O Hf Hf O Hf O O O O Hf Hf Hf O Hf Hf Hf Hf O O O O O O Hf O O O O Hf Hf O O Hf O O Nb Nb O Nb O O Nb O O O O O O Gd O Gd O O Gd Gd O O", "tags": "010000111110011101010010010000100010011011011011111011111011000100110000112111222221222122211122112221212111111212222112121212211211222112112121111111111111111111111111", "positions_angstrom": [[1.488, 1.186, 7.153], [3.975, 1.098, 10.624], [5.208, 3.607, 6.497], [2.001, 6.512, 8.718], [0.108, 1.765, 7.848], [2.524, 10.424, 6.927], [0.214, 3.964, 11.256], [8.185, 1.161, 12.056], [8.134, 4.295, 15.257], [2.038, 10.009, 10.966], [7.205, 2.422, 12.335], [10.142, 4.735, 8.147], [2.964, 9.984, 8.446], [9.443, 8.975, 10.773], [3.818, 8.446, 12.093], [8.012, 0.03, 13.134], [0.076, 7.246, 5.354], [6.833, 8.809, 11.047], [6.92, 10.474, 6.366], [3.205, 5.641, 12.447], [5.449, 0.636, 6.7], [6.545, 5.991, 6.639], [4.574, 5.46, 11.686], [3.738, 6.014, 6.362], [5.057, 3.62, 8.114], [6.686, 3.917, 10.166], [7.717, 6.801, 5.883], [5.443, 2.107, 6.02], [2.614, 6.814, 5.53], [1.752, 9.341, 5.995], [2.351, 7.353, 10.05], [5.653, 4.68, 9.177], [9.348, 0.839, 7.338], [1.266, 7.563, 7.722], [4.657, 9.17, 9.904], [9.539, 5.99, 7.327], [3.376, 6.123, 7.947], [1.17, 8.012, 12.21], [9.506, 4.962, 10.897], [9.103, 8.836, 6.468], [2.41, 8.461, 11.212], [0.233, 1.843, 9.472], [10.342, 3.314, 7.367], [9.719, 1.694, 11.955], [6.932, 3.885, 11.769], [9.23, 7.217, 6.283], [2.749, 0.795, 11.689], [5.277, 8.342, 11.13], [4.378, 4.988, 10.138], [9.109, 4.56, 9.384], [0.328, 2.366, 11.022], [4.172, 0.146, 9.325], [2.027, 0.744, 14.553], [8.292, 4.808, 11.981], [10.025, 6.473, 10.961], [9.338, 7.733, 13.212], [10.026, 7.858, 11.796], [7.96, 9.428, 8.563], [1.786, 2.054, 11.611], [7.871, 0.63, 10.535], [6.523, 4.466, 6.071], [3.907, 4.44, 5.934], [3.986, 0.092, 6.18], [8.009, 9.562, 10.195], [1.427, 7.761, 6.105], [8.323, 10.082, 7.136], [5.499, 6.786, 11.391], [3.055, 0.501, 13.27], [5.176, 6.732, 6.172], [1.083, 5.178, 8.758], [6.45, 5.825, 8.289], [5.37, 0.556, 8.319], [7.458, 7.223, 17.256], [2.655, 3.373, 20.681], [7.859, 4.675, 22.718], [0.869, 3.868, 19.069], [4.296, 2.1, 20.418], [4.275, 6.204, 18.929], [7.86, 8.456, 24.097], [0.864, 7.21, 22.516], [4.359, 4.681, 22.728], [6.11, 5.792, 23.002], [4.358, 8.459, 24.103], [9.941, 9.295, 17.068], [6.11, 0.548, 23.01], [0.859, 4.68, 22.728], [9.609, 1.91, 24.49], [8.023, 0.84, 18.864], [2.608, 1.915, 24.497], [4.359, 3.211, 24.121], [6.11, 1.912, 24.488], [0.879, 2.268, 20.46], [7.912, 7.526, 20.482], [7.921, 3.651, 18.432], [2.61, 9.607, 24.534], [2.609, 4.36, 24.541], [7.991, 7.722, 15.501], [1.081, 5.074, 14.659], [9.606, 4.356, 24.539], [0.862, 9.934, 22.718], [4.352, 1.962, 22.534], [6.062, 8.508, 20.379], [2.608, 7.165, 24.481], [2.588, 6.056, 20.878], [7.858, 1.958, 22.532], [9.663, 8.623, 20.554], [9.677, 0.818, 20.868], [6.048, 5.973, 20.886], [7.988, 8.673, 18.663], [7.904, 2.152, 20.396], [2.56, 0.958, 20.867], [4.347, 7.21, 22.517], [6.083, 4.787, 19.167], [0.861, 8.457, 24.102], [6.111, 9.603, 24.529], [2.609, 0.553, 23.015], [7.859, 9.93, 22.711], [0.661, 1.054, 18.757], [4.245, 6.739, 15.075], [4.358, 9.934, 22.718], [1.102, 7.687, 20.462], [0.859, 3.21, 24.122], [2.67, 4.774, 19.209], [9.61, 7.16, 24.47], [9.68, 10.052, 19.077], [9.609, 5.791, 23.002], [2.609, 5.797, 23.006], [4.372, 7.427, 20.543], [7.793, 6.114, 19.071], [6.112, 4.357, 24.54], [9.495, 3.382, 20.528], [9.605, 6.075, 20.851], [6.108, 7.163, 24.468], [0.861, 1.962, 22.535], [7.859, 3.208, 24.118], [6.042, 0.811, 20.808], [4.147, 0.695, 18.723], [9.608, 9.601, 24.527], [8.354, 1.127, 15.924], [9.666, 4.966, 19.176], [9.611, 0.547, 23.011], [2.855, 8.602, 20.554], [7.858, 7.204, 22.514], [8.478, 2.922, 16.518], [5.619, 4.489, 12.487], [0.916, 6.401, 18.883], [1.601, 3.806, 15.958], [0.573, 7.733, 17.215], [0.599, 10.63, 14.305], [4.314, 6.889, 16.89], [2.642, 7.767, 17.158], [2.567, 10.589, 16.027], [2.411, 0.642, 17.86], [2.726, 4.996, 17.018], [2.11, 2.369, 14.816], [4.395, 3.631, 18.948], [6.255, 3.287, 20.508], [5.591, 8.308, 17.324], [0.622, 7.585, 15.347], [9.116, 9.796, 14.807], [1.033, 9.018, 18.846], [6.167, 10.096, 18.85], [6.046, 5.721, 17.198], [9.538, 6.35, 17.222], [2.366, 6.854, 13.952], [9.288, 6.066, 14.713], [2.475, 2.374, 17.429], [10.419, 3.407, 16.663]]}, "run_times": ["melt and quench of 2 cells with the learned potential PET-MAD, 64 runs (168 atoms): 2,176 to 6,065 s each on 4 vCPUs (AMD EPYC, Intel Xeon).", "r²SCAN relaxation in VASP, 128 runs (168 atoms): 936 to 8,833 s each on 16 vCPUs (AMD EPYC, Intel Xeon).", "HSE06 single point in VASP, 4 runs (168 atoms): 1,689 to 2,091 s each on 16 vCPUs (AMD EPYC)."]}